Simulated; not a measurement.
{"formula": "Y2Cu2Zn", "space_group": "P4/mbm", "property": "optical response and colour of a metal", "method": {"name": "r²SCAN", "program": "dft", "known_error": "In our tests on 21 metals, its reflectance near 633 nm missed the measured one by 4 percentage points in the median, but by 19 to 28 in copper, TiN and AuAl₂, and in an earlier test by 38 in VN."}, "notes": ["The spectrum is that of independent particles, without local fields or spin–orbit coupling. The free electrons' damping isn't calculated, but taken as 0.1 eV. The transitions between bands are smeared by 0.1 eV, and their lifetimes, which would smooth peaks and dips, are left out.", "A reflectance is a flat surface's at normal incidence, and the colour is that of its mirror reflection in daylight. They and ε are means over polarisations. The film is free-standing and has that mean ε, and the sunlight is AM1.5G. The sphere is far smaller than the wavelength, and a value for a range is a mean over photon energy. The dip is the lowest clear local minimum from 390 to 750 nm, and its place is only rough.", "r²SCAN puts the filled d bands of Cu too high, so any transitions from them begin too low, in a true metal by some tenths of an eV.", "The lowest plasmon is taken as the first energy at which ε₁ rises through zero with an ε₂ under 2, or under 5 if that zero is sharp. The strongest peak of energy loss can lie far higher. Over 8 eV ε₁ often grazes zero, so the plasmon can be many eV wide, and another zero could have counted. Its energy hasn't been tested against measurement."], "structure": {"cell": {"a": 7.279, "c": 3.772}, "sites": [["Y", "4g", 0.1802, 0.6802, 0], ["Cu", "4h", 0.3807, 0.8807, 0.5], ["Zn", "2b", 0, 0, 0.5]], "relaxed_in": "r²SCAN", "starting_structure": "a calculated one from the Alexandria database"}, "values": {"unscreened_plasma_energy_of_free_electrons_eV": 4.31, "least_unscreened_plasma_energy_over_polarisations_eV": 3.8, "polarisation_of_plasmon_and_onset": "along c", "lowest_plasmon_eV": 13.03, "interband_onset_eV": null, "reflectance_percent": {"450 nm": 42, "550 nm": 49, "633 nm": 63, "650 nm": 66}, "permittivity_at_633_nm": {"ε1": -8.3, "ε2": 11}, "dip_in_reflectance": {"wavelength_nm": 440, "reflectance_percent": 40}, "interband_ε2": {"0.5 eV": 72, "0.75 eV": 46, "1 eV": 30, "1.25 eV": 23, "1.5 eV": 18, "2 eV": 10, "3 eV": 11, "5 eV": 5.8}, "plasmonic_quality_−ε1/ε2_at_633_nm": 0.74, "colour_CIELAB": {"L*": 77, "a*": 7, "b*": 9, "C*": 11}, "sunlight_absorbed_by_an_opaque_piece_percent": 37, "daylight_through_a_10_nm_film_percent": 40, "width_of_hyperbolic_range_eV": 0.0, "absorption_of_a_small_sphere_in_water_um2_per_um3": {"400 to 700 nm": 23, "700 to 1350 nm": 5.4}, "mean_interband_ε2_from_800_to_2500_nm": 34}, "ground_state": {"method": "r²SCAN", "program": "dft", "energy_above_hull_meV_per_atom": 51, "magnetic_order": "none"}, "notes_on_the_results": {"notes": ["The free electrons' plasma energy is 4.31 eV (3.8 across c and 5.2 along c). The plasmon is given for light polarised along c, where the crystal conducts best. That polarisation's ε₁ first rises through zero at 2.30 eV, but with an ε₂ of 7.1 that is too damped to count as a plasmon. The lowest zero that is sharp, or has little loss, is the plasmon at 13.03 eV.", "Up to 8 eV, the mean ε₂ of the transitions between bands has a local peak of 12 at 3.2 eV. For light polarised along c, the ε₂ of the transitions between bands is already over 1 at 0.3 eV, the lowest energy that is looked at, so no onset is given. A clear window, in which it stays under 1 just above the plasmon, is looked for only where the plasmon lies under 5 eV.", "At 633 nm, depending on the polarisation, it reflects 64% across c and 62% along c, a contrast of 3 points by the unrounded values.", "Between 0.5 and 5 eV, a small sphere of it in water absorbs with its most prominent peak at 2.72 eV, where its cross-section for each volume is 30 μm² per μm³ and ε is −2.2 + 9.5i for the polarisation that absorbs most. By 5 eV that cross-section has risen further, to 85. The sphere's plasmon needs ε₁ near −3.5 and a small ε₂.", "From 2.69 eV to 3.30 eV, ε₁ is negative for one polarisation and positive for another, and that is the widest of several such stretches. But to count as hyperbolic it has to be larger in size than ε₂ in both, and no such range is 0.05 eV wide. Within that stretch it comes nearest at 3.16 eV, where ε is −3.1 + 11i across c and 4.1 + 14i along c.", "The remaining notes are on the crystal's structure and ground state.", "Another structure of this formula, one from Alexandria in space group Immm, lies 28 meV per atom below the crystal."]}, "run_times": {"this_property": ["r²SCAN single point with independent-particle optics (10 atoms, 300 k-points, 150-point k-mesh for the optics, 153 bands, k·p interpolation between the k-points): 62 s on 4 vCPUs (AMD EPYC)."]}}